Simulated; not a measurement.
{"material": "Nb on BeTe(110)", "family": "semiconductors under one contact", "design": {"semiconductor": "BeTe", "face": "(110)", "contact": "Nb"}, "name": "Nb on BeTe(110)", "semiconductor": "BeTe", "semiconductor_face": "(110)", "contact": "Nb", "contact_structure": "bcc", "contact_space_group": "Im-3m", "spin": "none, so any magnetic order is left out", "terminating_element": null, "segregated_element": null, "method": "Periodic cells of alternating semiconductor and contact, each with two interfaces and its own orientation of the contact, which takes the strain. The learned potential PET-MAD chose each cell's endings and arrangement. Our DFT code then relaxed all but the semiconductor's middle in r²SCAN (PAW, 480 eV). A barrier joins r²SCAN's Fermi level to the bulk's HSE06 band edges through the electrostatic potential in that middle, with spin–orbit coupling in the valence edge. It and the interface energy are means of the cell's two interfaces. The interface energy is against the bulk semiconductor and the strained contact, whose strain energy is the learned potential's, at the chemical potentials given, which are in the middle of any range that is left free, and against the pure element for any added atoms. That with no reservoir has each cell at the potentials that favour it least, of those that the two crystals allow. A relaxation has settled once its forces are under 0.12 eV/Å and the next step promises under 0.03 eV, or once they are under 0.35 eV/Å and two steps have gained under 0.03 eV.", "check_against_measurements": {"summary": "The calculated electron barriers were compared with 84 published values, for cleanly laid metals and a few silicides on 16 semiconductors, and their difference between two semiconductors under one contact was 0.42 eV off (root mean square), or 0.38 eV without two partly finished cases. Diamond, SiC, GaN and ZnO were then set aside, as their barriers had been 0.6 to 1.2 eV off in separate checks of changing the contact, and on the other eleven it was 0.30 eV off, against 0.58 eV for predicting none, with barriers that were 0.16 eV too low on average, and nearly 0.4 eV on ZnS, ZnTe and CdTe. The difference between two contacts on one III–V crystal was worse than predicting none, and so was that between two nitrides or other such compounds on Si or Ge. On Ge, counting a later comparison, six of the seven contacts that were calculated under 0.35 eV measure 0.49 to 0.60. The ordered alloys, InAs, GaSb, AlSb, AlP, BP, BAs, BeTe, CdSe, the polar faces of CdS, compound contacts on any of these but Si and Ge, hole barriers, interface energies and the effect of changing the face are unchecked.", "properties": {"electron barrier": {"bar": "missed, with an error in a change of 0.42 eV, against a bar of 0.40 and 1.50 for predicting no change, once two partly finished cases are counted", "least_change_taken_as_resolved": "0.45 eV"}}, "failed": {"a barrier's change between two contacts on one III–V crystal": "an error in a change of 0.22 eV, against a bar of 0.40 and 0.17 for predicting no change", "a barrier's change between two nitrides or other such compounds on Si or Ge": "an error in a change of 0.36 eV, against a bar of 0.40 and 0.26 for predicting no change"}}, "notes": ["every interface is clean and at 0 K; the search lets the outer 3 to 4 Å of each crystal mix, which for a reactive metal can take up most or all of the contact, as that may be only 11 Å thick", "the search is short and can miss the lowest arrangement, and the barriers have no image lowering or band bending", "the k-mesh is shifted to leave out the zone's centre, so states at a band's very edge aren't sampled; a negative barrier means that the Fermi level lies in the band, and its size is rough", "VASP supplied the band edges' small steps from the k-mesh to the true extrema, and the spin–orbit shift"], "caution": "Some of these results are doubtful; see the notes after them.", "electron_barrier_eV": 1.27, "hole_barrier_eV": 1.14, "hse06_band_gap_eV": 2.41, "interface_energy_J_per_m2": 0.35, "interface_energy_with_no_reservoir_J_per_m2": 0.84, "values_are": "means over the cells", "cells_without_a_result": 0, "barrier_standard_error_eV": 0.31, "barrier_standard_error_is": "from these cells' scatter", "chemical_potentials_against_the_elements_eV": {"Be": -0.47, "Te": -0.47, "Nb": 0.0}, "cells": [{"contact_face": "(100)", "contact_strains_percent": [5.0, -1.0], "area_angstrom2": 68.0, "formula": "Be34Nb48Te43", "electron_barrier_eV": 0.96, "hole_barrier_eV": 1.45, "interface_energy_J_per_m2": 0.15, "k_mesh": [4, 4, 1], "largest_force_eV_per_angstrom": 0.062, "relaxation_settled": true, "thickest_mixed_layer_angstrom": 0.0, "contact_atoms": 48, "contact_atoms_over_3.6_angstrom_from_the_semiconductors": 25, "structure_from_the_learned_potential": {"lattice_angstrom": [[4.002, 5.66, 0.0], [-8.005, 5.66, 0.0], [-0.708, 1.438, 42.072]], "species": ["Nb", "Nb", "Nb", "Nb", "Nb", "Nb", "Nb", "Nb", "Nb", "Nb", "Nb", "Nb", "Nb", "Nb", "Nb", "Nb", "Nb", "Nb", "Te", "Te", "Te", "Te", "Te", "Te", "Te", "Te", "Be", "Be", "Be", "Be", "Be", "Be", "Te", "Te", "Te", "Te", "Te", "Te", "Be", "Be", "Be", "Te", "Te", "Te", "Be", "Be", "Be", "Te", "Te", "Te", "Be", "Be", "Be", "Te", "Te", "Te", "Be", "Be", "Be", "Te", "Te", "Te", "Be", "Be", "Be", "Te", "Te", "Te", "Be", "Be", "Be", "Te", "Te", "Te", "Be", "Be", "Be", "Te", "Te", "Te", "Be", "Be", "Be", "Be", "Be", "Be", "Te", "Te", "Te", "Te", "Te", "Te", "Te", "Te", "Be", "Nb", "Nb", "Nb", "Nb", "Nb", "Nb", "Nb", "Nb", "Nb", "Nb", "Nb", "Nb", "Nb", "Nb", "Nb", "Nb", "Nb", "Nb", "Nb", "Nb", "Nb", "Nb", "Nb", "Nb", "Nb", "Nb", "Nb", "Nb", "Nb", "Nb"], "cartesian_positions_angstrom": [[-5.416, 7.431, -18.599], [-3.41, 10.269, -18.598], [-2.734, 5.536, -18.603], [-0.728, 8.373, -18.602], [-0.064, 3.666, -18.499], [1.934, 6.49, -18.502], [-5.058, 5.092, -17.03], [-3.056, 7.922, -17.019], [-5.721, 9.812, -16.929], [-0.382, 6.036, -16.932], [-2.388, 3.211, -16.915], [-7.722, 6.981, -16.905], [-3.347, 10.28, -15.457], [-2.743, 5.603, -15.46], [-5.35, 7.437, -15.455], [-0.735, 8.429, -15.467], [-0.011, 3.731, -15.248], [1.933, 6.486, -15.254], [-7.699, 6.982, -13.834], [-5.05, 5.096, -13.863], [-2.396, 3.238, -13.844], [-5.55, 9.708, -13.807], [-0.542, 6.17, -13.812], [-2.007, 7.173, -10.16], [1.996, 7.145, -10.148], [-6.006, 7.159, -10.143], [-0.017, 6.046, -9.523], [-3.999, 6.047, -9.523], [-0.003, 0.381, -9.514], [-2.005, 8.463, -8.055], [-2.006, 2.803, -8.053], [-6.009, 8.468, -8.049], [-4.006, 4.227, -8.004], [-0.006, 4.227, -8.005], [-4.004, 9.884, -7.997], [-2.001, 7.075, -6.004], [-6.004, 7.075, -6.004], [-2.001, 1.415, -6.004], [-4.002, 5.66, -6.004], [-8.005, 5.66, -6.004], [0.0, 5.66, -6.004], [-4.002, 4.245, -4.002], [-4.002, 9.905, -4.002], [0.0, 4.245, -4.002], [-2.001, 8.49, -4.002], [-6.004, 8.49, -4.002], [-2.001, 2.83, -4.002], [-2.001, 7.075, -2.001], [-6.004, 7.075, -2.001], [-2.001, 1.415, -2.001], [-4.002, 5.66, -2.001], [-8.005, 5.66, -2.001], [0.0, 5.66, -2.001], [-4.002, 4.245, 0.0], [-4.002, 9.905, 0.0], [0.0, 4.245, 0.0], [-2.001, 8.49, 0.0], [-6.004, 8.49, 0.0], [-2.001, 2.83, 0.0], [-2.001, 7.075, 2.001], [-6.004, 7.075, 2.001], [-2.001, 1.415, 2.001], [-4.002, 5.66, 2.001], [-8.005, 5.66, 2.001], [0.0, 5.66, 2.001], [-4.002, 4.245, 4.002], [-4.002, 9.905, 4.002], [0.0, 4.245, 4.002], [-2.001, 8.49, 4.002], [-6.004, 8.49, 4.002], [-2.001, 2.83, 4.002], [-2.001, 7.075, 6.004], [-6.004, 7.075, 6.004], [-2.001, 1.415, 6.004], [-4.002, 5.66, 6.004], [-8.005, 5.66, 6.004], [0.0, 5.66, 6.004], [-4.005, 4.221, 7.998], [-4.011, 9.887, 8.005], [-0.003, 4.225, 8.007], [-2.009, 8.471, 8.044], [-6.009, 8.464, 8.049], [-2.006, 2.8, 8.058], [-4.005, 6.038, 9.506], [0.003, 6.041, 9.523], [-0.02, 0.381, 9.524], [-2.004, 7.158, 10.135], [-6.009, 7.14, 10.139], [1.993, 7.168, 10.171], [-8.367, 6.02, 13.769], [-5.42, 3.938, 13.772], [-0.891, 4.976, 13.811], [-6.237, 8.762, 13.818], [-3.554, 6.858, 13.811], [-2.896, 2.148, 14.726], [-3.866, 9.256, 15.255], [-5.918, 6.362, 15.261], [-0.57, 2.643, 15.395], [1.419, 5.461, 15.395], [-1.21, 7.313, 15.392], [-3.196, 4.503, 15.394], [-6.216, 8.757, 16.91], [-3.555, 6.874, 16.905], [-8.218, 5.927, 16.922], [-5.553, 4.042, 16.923], [-0.882, 4.986, 17.012], [-2.882, 2.158, 17.121], [-3.866, 9.25, 18.504], [-5.88, 6.402, 18.503], [-0.514, 2.644, 18.606], [1.475, 5.454, 18.606], [-1.222, 7.359, 18.603], [-3.207, 4.55, 18.606], [-2.835, 2.201, 20.292], [-8.175, 5.963, 20.216], [-5.516, 4.083, 20.214], [-0.836, 5.03, 20.295], [-6.175, 8.794, 20.202], [-3.512, 6.912, 20.199], [-1.133, 7.422, 21.86], [1.53, 5.539, 21.862], [-3.809, 9.305, 21.783], [-3.131, 4.592, 21.864], [-0.472, 2.713, 21.867], [-5.812, 6.473, 21.781]]}, "structure_relaxed_in_r2scan": {"lattice_angstrom": [[4.002, 5.66, 0.0], [-8.005, 5.66, 0.0], [-0.763, 1.391, 42.016]], "species": ["Nb", "Nb", "Nb", "Nb", "Nb", "Nb", "Nb", "Nb", "Nb", "Nb", "Nb", "Nb", "Nb", "Nb", "Nb", "Nb", "Nb", "Nb", "Te", "Te", "Te", "Te", "Te", "Te", "Te", "Te", "Be", "Be", "Be", "Be", "Be", "Be", "Te", "Te", "Te", "Te", "Te", "Te", "Be", "Be", "Be", "Te", "Te", "Te", "Be", "Be", "Be", "Te", "Te", "Te", "Be", "Be", "Be", "Te", "Te", "Te", "Be", "Be", "Be", "Te", "Te", "Te", "Be", "Be", "Be", "Te", "Te", "Te", "Be", "Be", "Be", "Te", "Te", "Te", "Be", "Be", "Be", "Te", "Te", "Te", "Be", "Be", "Be", "Be", "Be", "Be", "Te", "Te", "Te", "Te", "Te", "Te", "Te", "Te", "Be", "Nb", "Nb", "Nb", "Nb", "Nb", "Nb", "Nb", "Nb", "Nb", "Nb", "Nb", "Nb", "Nb", "Nb", "Nb", "Nb", "Nb", "Nb", "Nb", "Nb", "Nb", "Nb", "Nb", "Nb", "Nb", "Nb", "Nb", "Nb", "Nb", "Nb"], "cartesian_positions_angstrom": [[-5.406, 7.466, -18.601], [-3.411, 10.302, -18.589], [-2.7, 5.554, -18.608], [-0.69, 8.38, -18.595], [-0.053, 3.674, -18.485], [1.941, 6.494, -18.494], [-5.052, 5.098, -17.065], [-3.052, 7.926, -17.058], [-5.723, 9.813, -16.931], [-0.38, 6.036, -16.938], [-2.381, 3.206, -16.911], [-7.726, 6.981, -16.905], [-3.368, 10.25, -15.502], [-2.739, 5.599, -15.515], [-5.353, 7.444, -15.503], [-0.752, 8.405, -15.513], [-0.026, 3.711, -15.237], [1.924, 6.474, -15.236], [-7.704, 6.965, -13.838], [-5.052, 5.094, -13.939], [-2.408, 3.229, -13.844], [-5.551, 9.692, -13.81], [-0.55, 6.158, -13.827], [-2.005, 7.173, -10.138], [2.004, 7.148, -10.131], [-6.001, 7.162, -10.126], [-0.008, 6.031, -9.537], [-3.999, 6.036, -9.527], [0.004, 0.368, -9.527], [-2.003, 8.465, -8.048], [-2.002, 2.801, -8.051], [-6.004, 8.467, -8.046], [-4.001, 4.221, -7.995], [-0.003, 4.222, -7.995], [-4.001, 9.881, -7.99], [-2.001, 7.075, -6.004], [-6.004, 7.075, -6.004], [-2.001, 1.415, -6.004], [-4.002, 5.66, -6.004], [-8.005, 5.66, -6.004], [0.0, 5.66, -6.004], [-4.002, 4.245, -4.002], [-4.002, 9.905, -4.002], [0.0, 4.245, -4.002], [-2.001, 8.49, -4.002], [-6.004, 8.49, -4.002], [-2.001, 2.83, -4.002], [-2.001, 7.075, -2.001], [-6.004, 7.075, -2.001], [-2.001, 1.415, -2.001], [-4.002, 5.66, -2.001], [-8.005, 5.66, -2.001], [0.0, 5.66, -2.001], [-4.002, 4.245, 0.0], [-4.002, 9.905, 0.0], [0.0, 4.245, 0.0], [-2.001, 8.49, 0.0], [-6.004, 8.49, 0.0], [-2.001, 2.83, 0.0], [-2.001, 7.075, 2.001], [-6.004, 7.075, 2.001], [-2.001, 1.415, 2.001], [-4.002, 5.66, 2.001], [-8.005, 5.66, 2.001], [0.0, 5.66, 2.001], [-4.002, 4.245, 4.002], [-4.002, 9.905, 4.002], [0.0, 4.245, 4.002], [-2.001, 8.49, 4.002], [-6.004, 8.49, 4.002], [-2.001, 2.83, 4.002], [-2.001, 7.075, 6.004], [-6.004, 7.075, 6.004], [-2.001, 1.415, 6.004], [-4.002, 5.66, 6.004], [-8.005, 5.66, 6.004], [0.0, 5.66, 6.004], [-4.0, 4.217, 7.99], [-4.005, 9.881, 7.995], [0.002, 4.217, 7.996], [-2.002, 8.466, 8.045], [-6.003, 8.459, 8.051], [-2.002, 2.8, 8.053], [-3.997, 6.024, 9.528], [0.003, 6.026, 9.535], [-0.008, 0.364, 9.544], [-1.997, 7.16, 10.124], [-6.001, 7.143, 10.13], [1.996, 7.165, 10.148], [-8.391, 6.076, 13.803], [-5.353, 3.925, 13.79], [-0.876, 4.987, 13.872], [-6.215, 8.784, 13.859], [-3.536, 6.881, 13.851], [-2.866, 2.171, 14.595], [-3.832, 9.297, 15.249], [-5.907, 6.369, 15.262], [-0.55, 2.669, 15.478], [1.428, 5.483, 15.464], [-1.182, 7.326, 15.45], [-3.174, 4.522, 15.467], [-6.19, 8.766, 16.912], [-3.55, 6.896, 16.905], [-8.208, 5.942, 16.936], [-5.538, 4.052, 16.928], [-0.872, 4.997, 17.052], [-2.871, 2.17, 17.109], [-3.848, 9.273, 18.491], [-5.878, 6.404, 18.492], [-0.505, 2.641, 18.62], [1.476, 5.445, 18.605], [-1.231, 7.357, 18.596], [-3.212, 4.556, 18.612], [-2.854, 2.189, 20.304], [-8.166, 5.965, 20.191], [-5.527, 4.1, 20.185], [-0.859, 5.01, 20.287], [-6.178, 8.782, 20.157], [-3.534, 6.913, 20.151], [-1.16, 7.392, 21.837], [1.489, 5.517, 21.843], [-3.823, 9.306, 21.717], [-3.147, 4.564, 21.845], [-0.513, 2.703, 21.853], [-5.831, 6.465, 21.741]]}}, {"contact_face": "(110)", "contact_strains_percent": [-1.0, -1.0], "area_angstrom2": 45.3, "formula": "Be24Nb36Te30", "electron_barrier_eV": 1.59, "hole_barrier_eV": 0.82, "interface_energy_J_per_m2": 0.55, "k_mesh": [6, 4, 1], "largest_force_eV_per_angstrom": 0.096, "relaxation_settled": true, "thickest_mixed_layer_angstrom": 0.0, "contact_atoms": 36, "contact_atoms_over_3.6_angstrom_from_the_semiconductors": 24, "structure_from_the_learned_potential": {"lattice_angstrom": [[0.0, 5.66, 0.0], [-8.005, 0.0, 0.0], [-0.949, -1.247, 46.372]], "species": ["Nb", "Nb", "Nb", "Nb", "Nb", "Nb", "Nb", "Nb", "Nb", "Nb", "Nb", "Nb", "Te", "Te", "Te", "Te", "Te", "Be", "Be", "Te", "Be", "Te", "Be", "Be", "Be", "Te", "Te", "Te", "Te", "Be", "Be", "Te", "Te", "Be", "Be", "Te", "Te", "Be", "Be", "Te", "Te", "Be", "Be", "Te", "Te", "Be", "Be", "Te", "Te", "Be", "Be", "Te", "Te", "Be", "Be", "Te", "Te", "Be", "Be", "Be", "Be", "Te", "Te", "Te", "Te", "Te", "Nb", "Nb", "Nb", "Nb", "Nb", "Nb", "Nb", "Nb", "Nb", "Nb", "Nb", "Nb", "Nb", "Nb", "Nb", "Nb", "Nb", "Nb", "Nb", "Nb", "Nb", "Nb", "Nb", "Nb"], "cartesian_positions_angstrom": [[-0.386, 1.075, -20.57], [-5.723, 4.848, -20.568], [-3.055, 2.962, -20.569], [-0.387, 3.906, -20.52], [-5.723, 2.019, -20.518], [-3.056, 0.132, -20.518], [-1.713, 2.013, -18.226], [-7.049, 0.127, -18.225], [-4.382, 3.9, -18.222], [-7.046, 2.958, -18.088], [-4.379, 1.068, -18.086], [-1.71, 4.842, -18.084], [-3.03, 2.981, -15.979], [-0.366, 1.09, -15.979], [-5.709, 4.861, -15.98], [0.006, 4.34, -12.175], [-3.998, 4.35, -12.147], [-1.995, 3.237, -11.526], [-6.002, 3.238, -11.522], [-1.996, 1.414, -10.003], [0.002, 5.644, -10.082], [-6.003, 1.413, -10.001], [-4.0, 5.653, -10.065], [-1.998, 2.836, -7.991], [-6.003, 2.836, -7.99], [0.003, 4.257, -8.022], [-4.0, 4.255, -8.017], [-6.004, 1.415, -6.004], [-2.001, 1.415, -6.004], [-4.002, 0.0, -6.004], [0.0, 0.0, -6.004], [-4.002, 4.245, -4.002], [0.0, 4.245, -4.002], [-2.001, 2.83, -4.002], [-6.004, 2.83, -4.002], [-2.001, 1.415, -2.001], [-6.004, 1.415, -2.001], [0.0, 0.0, -2.001], [-4.002, 0.0, -2.001], [0.0, 4.245, 0.0], [-4.002, 4.245, 0.0], [-6.004, 2.83, 0.0], [-2.001, 2.83, 0.0], [-6.004, 1.415, 2.001], [-2.001, 1.415, 2.001], [-4.002, 0.0, 2.001], [0.0, 0.0, 2.001], [-4.002, 4.245, 4.002], [0.0, 4.245, 4.002], [-2.001, 2.83, 4.002], [-6.004, 2.83, 4.002], [-2.001, 1.415, 6.004], [-6.004, 1.415, 6.004], [0.0, 0.0, 6.004], [-4.002, 0.0, 6.004], [-4.005, 4.229, 8.003], [-0.005, 4.228, 8.0], [-6.009, 2.807, 8.058], [-2.007, 2.804, 8.062], [-4.005, 0.395, 9.518], [-0.006, 0.394, 9.516], [-6.008, 1.505, 10.147], [-2.003, 1.504, 10.156], [-2.69, 3.636, 14.032], [-0.01, 1.77, 14.029], [-5.356, -0.133, 14.033], [-1.36, -0.141, 16.138], [-4.026, 1.743, 16.137], [-6.696, 3.63, 16.14], [-1.357, 2.688, 16.278], [-4.026, 4.575, 16.282], [-6.696, 0.803, 16.278], [-2.69, 0.796, 18.575], [-0.022, 4.57, 18.574], [-5.358, 2.682, 18.576], [-2.69, 3.626, 18.624], [-0.023, 1.739, 18.623], [-5.359, -0.148, 18.624], [-1.354, 2.676, 21.012], [-1.354, -0.154, 21.012], [-4.022, 4.562, 21.013], [-6.69, 3.62, 21.013], [-4.022, 1.733, 21.013], [-6.69, 0.789, 21.013], [-2.682, 3.611, 23.416], [-2.681, 0.78, 23.417], [-5.35, -0.162, 23.417], [-0.013, 4.554, 23.417], [-5.349, 2.667, 23.418], [-0.013, 1.725, 23.416]]}, "structure_relaxed_in_r2scan": {"lattice_angstrom": [[0.0, 5.66, 0.0], [-8.005, 0.0, 0.0], [-0.932, -1.27, 46.303]], "species": ["Nb", "Nb", "Nb", "Nb", "Nb", "Nb", "Nb", "Nb", "Nb", "Nb", "Nb", "Nb", "Te", "Te", "Te", "Te", "Te", "Be", "Be", "Te", "Be", "Te", "Be", "Be", "Be", "Te", "Te", "Te", "Te", "Be", "Be", "Te", "Te", "Be", "Be", "Te", "Te", "Be", "Be", "Te", "Te", "Be", "Be", "Te", "Te", "Be", "Be", "Te", "Te", "Be", "Be", "Te", "Te", "Be", "Be", "Te", "Te", "Be", "Be", "Be", "Be", "Te", "Te", "Te", "Te", "Te", "Nb", "Nb", "Nb", "Nb", "Nb", "Nb", "Nb", "Nb", "Nb", "Nb", "Nb", "Nb", "Nb", "Nb", "Nb", "Nb", "Nb", "Nb", "Nb", "Nb", "Nb", "Nb", "Nb", "Nb"], "cartesian_positions_angstrom": [[-0.389, 1.08, -20.562], [-5.725, 4.853, -20.562], [-3.059, 2.966, -20.561], [-0.395, 3.911, -20.539], [-5.729, 2.023, -20.538], [-3.062, 0.136, -20.537], [-1.714, 2.008, -18.231], [-7.052, 0.123, -18.23], [-4.383, 3.896, -18.228], [-7.05, 2.951, -18.137], [-4.382, 1.063, -18.137], [-1.713, 4.838, -18.139], [-3.043, 2.958, -15.991], [-0.356, 1.106, -15.988], [-5.742, 4.813, -15.99], [0.002, 4.339, -12.16], [-3.996, 4.352, -12.134], [-1.997, 3.215, -11.531], [-6.0, 3.222, -11.529], [-1.997, 1.403, -9.997], [0.003, 5.644, -10.07], [-6.003, 1.408, -9.997], [-4.002, 5.649, -10.053], [-1.998, 2.832, -7.99], [-6.004, 2.834, -7.989], [0.001, 4.255, -8.018], [-4.0, 4.253, -8.012], [-6.004, 1.415, -6.004], [-2.001, 1.415, -6.004], [-4.002, 0.0, -6.004], [0.0, 0.0, -6.004], [-4.002, 4.245, -4.002], [0.0, 4.245, -4.002], [-2.001, 2.83, -4.002], [-6.004, 2.83, -4.002], [-2.001, 1.415, -2.001], [-6.004, 1.415, -2.001], [0.0, 0.0, -2.001], [-4.002, 0.0, -2.001], [0.0, 4.245, 0.0], [-4.002, 4.245, 0.0], [-6.004, 2.83, 0.0], [-2.001, 2.83, 0.0], [-6.004, 1.415, 2.001], [-2.001, 1.415, 2.001], [-4.002, 0.0, 2.001], [0.0, 0.0, 2.001], [-4.002, 4.245, 4.002], [0.0, 4.245, 4.002], [-2.001, 2.83, 4.002], [-6.004, 2.83, 4.002], [-2.001, 1.415, 6.004], [-6.004, 1.415, 6.004], [0.0, 0.0, 6.004], [-4.002, 0.0, 6.004], [-4.004, 4.223, 7.997], [-0.003, 4.224, 7.998], [-6.006, 2.805, 8.052], [-2.004, 2.802, 8.057], [-4.007, 0.375, 9.53], [-0.0, 0.377, 9.53], [-6.005, 1.511, 10.14], [-2.004, 1.498, 10.146], [-2.695, 3.634, 14.057], [-0.003, 1.778, 14.058], [-5.379, -0.168, 14.06], [-1.362, -0.139, 16.205], [-4.028, 1.746, 16.205], [-6.698, 3.634, 16.203], [-1.36, 2.691, 16.297], [-4.028, 4.577, 16.3], [-6.696, 0.805, 16.298], [-2.694, 0.804, 18.603], [-0.027, 4.578, 18.604], [-5.361, 2.69, 18.604], [-2.694, 3.633, 18.627], [-0.028, 1.747, 18.627], [-5.365, -0.14, 18.627], [-1.357, 2.686, 20.985], [-1.357, -0.144, 20.975], [-4.025, 4.572, 20.986], [-6.693, 3.628, 20.976], [-4.025, 1.742, 20.977], [-6.693, 0.798, 20.986], [-2.679, 3.612, 23.385], [-2.679, 0.782, 23.377], [-5.347, -0.162, 23.386], [-0.011, 4.555, 23.376], [-5.348, 2.667, 23.377], [-0.011, 1.726, 23.385]]}}], "notes_on_the_results": {"notes": ["in cells 1 and 2 the two interfaces together are rich in the semiconductor's anions, as the search could choose among a face's endings and add atoms; a real contact with fewer to draw on could have another barrier", "the search could add or remove atoms at the chemical potentials given, as if from a reservoir, and the interface energy includes what that gained; had the two crystals been their only source, with pure elements left over, the same cells would give 0.84 J/m², or less if those elements reacted in turn"]}, "run_times": ["structure search with the learned potential PET-MAD, 4 runs (90 to 133 atoms): 524 to 650 s each on 16 vCPUs (AMD EPYC).", "r²SCAN relaxation in our DFT code, 2 runs (90 to 125 atoms): 130 to 245 s each on 16 vCPUs (AMD EPYC).", "r²SCAN single point in our DFT code (125 atoms): 1,455 s on 16 vCPUs (Intel Xeon).", "r²SCAN single point in our DFT code (90 atoms): 266 s on 16 vCPUs (AMD EPYC)."]}